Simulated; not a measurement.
{"material": "In(101) on YVO₄(110) (zircon structure)", "family": "metal films on oxides and halides", "design": {"metal": "In(101)", "substrate": "YVO4(110)"}, "interface": "In(101) on YVO₄(110) (zircon structure)", "metal_structure": "body-centred tetragonal", "model": "A clean film on a clean face, at 0 K. It is strained to a common cell with at least six of its atoms to a layer, and never to a smaller one or a multiple of that, even where the two lattices match, so it usually meets the face at many different sites. The work of adhesion is the work to part them, or twice the metal's surface energy if that is less. The contact angle follows from it by the Young–Dupré equation.", "method": "r²SCAN+rVV10 with PAW at 450 eV, in the DFT code. The learned potential PET-MAD searched for the face's reconstruction and the film's placing, and DFT relaxed the lowest that it found, with the ceramic's lower half held and the film's outer layers rigid. There is no dipole correction. Each material's crystal and surface energy, and an insulator's band edges, were calculated once beforehand, and aren't among this design's timed runs.", "check_against_measurements": {"summary": "The work of adhesion was compared with published wetting, mostly read at second hand (Harding 1970, Ogino 1973, Li 1992, Gladkikh 2015, and others). Nearly all is of liquid drops, whose works were divided by 0.78, the median ratio of the liquids' measured tensions to the calculated surface energies. On 46 pairs, changes were 0.73 J/m² off, against 0.84 for predicting none, but changes of substrate alone were no better than predicting none, and Fe, Co and Ni on silica came out about 1 J/m² too low. So the least change is supported only for a change of metal. A single contact angle, fitted to all pairs, does better, at 0.60. Pairs that reacted in the laboratory were left out, though some are allowed here, such as Ti on MgO. The angle was not scored, and the height and the barrier are unchecked. Three pairs that were found later, on Y₂O₃ and BaTiO₃, were missed by 0.4 to 0.6 J/m², and leave those figures nearly as they are. Only 16 of the listed crystals were compared, so the rest are unchecked, as are films of Sb, Bi and compounds.", "properties": {"work of adhesion": {"bar": "missed, with an error in a change of 0.73 J/m² where at most 0.45 was allowed, and 73% of signs right where 80% were needed", "least_change_taken_as_resolved": "0.8 J/m²"}}, "failed": {"a work of adhesion's change between two substrates": "an error in a change of 0.68 J/m², against a bar of 0.45 and 0.60 for predicting no change"}}, "warnings": ["A barrier below about 1 eV may be no barrier at all, since r²SCAN's Fermi level stops near its own conduction edge, which lies up to 0.8 eV below HSE06's.", "There is no Hubbard U, and no spin unless the metal is a magnet, so electrons that pass to the oxide's cations are poorly described."], "work_of_adhesion_J_per_m2": 0.44, "work_to_part_J_per_m2": 0.44, "work_to_part_before_sides_relax_J_per_m2": 0.55, "work_to_part_by_PET_MAD_J_per_m2": 0.3, "given_back_as_sides_relax_J_per_m2": {"film": 0.05, "ceramic": 0.06}, "contact_angle_degrees": 99, "metal_surface_energy_J_per_m2": 0.52, "ceramic_surface_energy_mean_of_both_faces_J_per_m2": 1.07, "first_layer_above_highest_ceramic_atom_angstrom": 2.44, "first_layer_to_nearest_ceramic_atom": {"In–O": {"least_angstrom": 2.4, "mean_angstrom": 2.98, "film_atoms": 10, "film_atoms_near_the_least": 6, "near_means_within_angstrom": 0.35}, "In–Y": {"least_angstrom": 3.79, "mean_angstrom": 4.24, "film_atoms": 10, "film_atoms_near_the_least": 4, "near_means_within_angstrom": 0.35}, "In–V": {"least_angstrom": 3.57, "mean_angstrom": 4.04, "film_atoms": 10, "film_atoms_near_the_least": 5, "near_means_within_angstrom": 0.35}}, "in_the_top_angstrom_of_a_cell_of_the_bare_face": "2 O and 1 V", "area_angstrom2": 94.5, "film_principal_strains": [0.0562, -0.0578], "angle_as_laid_between_film_shortest_in_plane_bond_and_face_shortest_repeat_degrees": 29.9, "k_mesh": [4, 2, 1], "electron_barrier_with_HSE06_edges_eV": 0.29, "ceramic_HSE06_gap_on_its_mesh_eV": 4.5, "barrier_range_over_the_middle_atoms_eV": 0.25, "barrier_definition": "The bulk's HSE06 conduction edge, lined up on the electrostatic potential at the slab's middle atoms, less the slab's r²SCAN+rVV10 Fermi level. The range is the span of those atoms' line-ups. That span is between single sites of a thin, relaxed slab, and isn't the mean's error. In 173 test designs the innermost atoms alone moved the mean by at most about 0.25 eV.", "bulk_HSE06_and_r2SCAN_edges_seconds_on_16_CPUs": 278, "crystals": ["YVO₄ is indexed in I41/amd, with a = 7.105 Å, c = 6.272 Å, as DFT relaxed it. It started from the Crystallography Open Database's entry 9009764, which PET-MAD relaxed first."], "structure_relaxed_by_PET_MAD": {"cell_angstrom": [[5.922, 0.0, 0.0], [-1.881, 15.961, 0.0], [0.0, 0.0, 31.316]], "elements": ["O", "O", "O", "O", "O", "O", "Y", "Y", "Y", "V", "V", "V", "O", "O", "O", "O", "O", "O", "O", "O", "O", "O", "O", "O", "Y", "Y", "Y", "V", "V", "V", "O", "O", "O", "O", "O", "O", "O", "O", "O", "O", "O", "O", "Y", "Y", "Y", "V", "V", "V", "O", "O", "O", "O", "O", "O", "O", "O", "O", "O", "O", "O", "Y", "Y", "Y", "V", "V", "V", "O", "O", "O", "O", "O", "O", "In", "In", "In", "In", "In", "In", "In", "In", "In", "In", "In", "In", "In", "In", "In", "In", "In", "In", "In", "In", "In", "In", "In", "In", "In", "In", "In", "In", "In", "In", "In", "In", "In", "In", "In", "In", "In", "In", "In", "In"], "positions_angstrom": [[2.979, 1.452, 5.5], [0.378, 6.772, 5.5], [3.699, 12.093, 5.5], [0.339, 3.871, 5.501], [3.66, 9.192, 5.501], [1.059, 14.512, 5.501], [4.62, 2.661, 6.578], [2.019, 7.982, 6.578], [-0.582, 13.302, 6.578], [2.958, 0.002, 6.372], [0.357, 5.322, 6.372], [3.678, 10.643, 6.372], [4.383, 0.364, 7.326], [1.782, 5.684, 7.326], [-0.82, 11.004, 7.326], [4.853, 4.96, 7.323], [2.252, 10.28, 7.323], [-0.35, 15.601, 7.323], [0.273, 2.24, 8.087], [3.594, 7.56, 8.087], [0.993, 12.881, 8.087], [3.044, 3.082, 8.085], [0.442, 8.402, 8.085], [3.763, 13.722, 8.085], [5.92, 0.0, 8.95], [3.319, 5.32, 8.95], [0.718, 10.641, 8.95], [1.659, 2.66, 9.0], [4.98, 7.98, 9.0], [2.379, 13.301, 9.0], [1.87, 1.245, 9.915], [-0.731, 6.565, 9.915], [2.59, 11.886, 9.915], [1.451, 4.076, 9.915], [4.772, 9.396, 9.915], [2.171, 14.716, 9.915], [4.412, 4.073, 10.599], [1.817, 9.394, 10.624], [-0.783, 14.704, 10.62], [4.83, 1.248, 10.613], [2.228, 6.572, 10.622], [-0.377, 11.888, 10.633], [2.961, -0.0, 11.483], [0.358, 5.322, 11.481], [3.678, 10.637, 11.494], [4.619, 2.665, 11.511], [2.018, 7.981, 11.534], [-0.584, 13.3, 11.541], [0.076, 3.118, 12.432], [3.392, 8.419, 12.472], [0.795, 13.737, 12.476], [3.24, 2.228, 12.438], [0.629, 7.543, 12.449], [3.95, 12.868, 12.466], [1.914, 4.944, 13.203], [-0.677, 10.242, 13.2], [2.619, 15.57, 13.202], [1.391, 0.411, 13.161], [4.721, 5.705, 13.187], [2.131, 11.037, 13.22], [1.65, 2.674, 13.88], [4.978, 7.964, 13.915], [2.377, 13.306, 13.919], [5.914, 0.036, 14.108], [3.329, 5.302, 14.134], [0.723, 10.62, 14.142], [3.366, 3.839, 15.032], [0.758, 9.16, 15.05], [4.127, 14.571, 15.053], [-0.042, 1.494, 15.006], [3.313, 6.731, 15.091], [0.648, 12.062, 15.071], [3.331, 6.561, 17.558], [6.593, 8.588, 17.467], [3.626, 9.684, 17.683], [5.869, 11.884, 17.456], [2.773, 12.747, 17.92], [4.949, 14.868, 17.39], [1.886, 16.025, 17.732], [4.49, 18.005, 17.495], [1.509, 19.289, 17.453], [6.281, 5.302, 17.544], [7.496, 6.507, 20.394], [4.353, 8.084, 20.412], [7.107, 9.696, 20.41], [3.97, 11.274, 20.473], [6.69, 12.892, 20.47], [3.563, 14.537, 20.438], [6.318, 16.104, 20.449], [3.214, 17.716, 20.409], [6.021, 19.29, 20.396], [4.752, 4.915, 20.373], [8.682, 4.772, 23.117], [5.533, 6.368, 23.117], [8.306, 7.964, 23.117], [5.157, 9.56, 23.117], [7.93, 11.156, 23.117], [4.78, 12.753, 23.117], [7.554, 14.349, 23.117], [4.404, 15.945, 23.117], [7.177, 17.541, 23.117], [4.028, 19.137, 23.117], [3.445, 6.523, 25.816], [6.218, 8.119, 25.816], [3.069, 9.715, 25.816], [5.842, 11.312, 25.816], [2.692, 12.908, 25.816], [5.465, 14.504, 25.816], [2.316, 16.1, 25.816], [5.089, 17.696, 25.816], [1.94, 19.292, 25.816], [6.594, 4.927, 25.816]]}, "structure_relaxed_by_DFT": {"cell_angstrom": [[5.922, 0.0, 0.0], [-1.881, 15.961, 0.0], [0.0, 0.0, 31.316]], "elements": ["O", "O", "O", "O", "O", "O", "Y", "Y", "Y", "V", "V", "V", "O", "O", "O", "O", "O", "O", "O", "O", "O", "O", "O", "O", "Y", "Y", "Y", "V", "V", "V", "O", "O", "O", "O", "O", "O", "O", "O", "O", "O", "O", "O", "Y", "Y", "Y", "V", "V", "V", "O", "O", "O", "O", "O", "O", "O", "O", "O", "O", "O", "O", "Y", "Y", "Y", "V", "V", "V", "O", "O", "O", "O", "O", "O", "In", "In", "In", "In", "In", "In", "In", "In", "In", "In", "In", "In", "In", "In", "In", "In", "In", "In", "In", "In", "In", "In", "In", "In", "In", "In", "In", "In", "In", "In", "In", "In", "In", "In", "In", "In", "In", "In", "In", "In"], "positions_angstrom": [[2.979, 1.452, 5.5], [0.378, 6.772, 5.5], [3.699, 12.093, 5.5], [0.339, 3.871, 5.501], [3.66, 9.192, 5.501], [1.059, 14.512, 5.501], [4.62, 2.661, 6.578], [2.019, 7.982, 6.578], [-0.582, 13.302, 6.578], [2.958, 0.002, 6.372], [0.357, 5.322, 6.372], [3.678, 10.643, 6.372], [4.383, 0.364, 7.326], [1.782, 5.684, 7.326], [-0.82, 11.004, 7.326], [4.853, 4.96, 7.323], [2.252, 10.28, 7.323], [-0.35, 15.601, 7.323], [0.273, 2.24, 8.087], [3.594, 7.56, 8.087], [0.993, 12.881, 8.087], [3.044, 3.082, 8.085], [0.442, 8.402, 8.085], [3.763, 13.722, 8.085], [5.92, 0.0, 8.95], [3.319, 5.32, 8.95], [0.718, 10.641, 8.95], [1.659, 2.66, 9.0], [4.98, 7.98, 9.0], [2.379, 13.301, 9.0], [1.87, 1.245, 9.915], [-0.731, 6.565, 9.915], [2.59, 11.886, 9.915], [1.451, 4.076, 9.915], [4.772, 9.396, 9.915], [2.171, 14.716, 9.915], [4.415, 4.075, 10.549], [1.811, 9.401, 10.566], [-0.784, 14.712, 10.575], [4.829, 1.235, 10.563], [2.226, 6.562, 10.564], [-0.382, 11.884, 10.578], [2.962, -0.005, 11.504], [0.359, 5.319, 11.497], [3.673, 10.644, 11.505], [4.622, 2.66, 11.47], [2.011, 7.979, 11.48], [-0.583, 13.299, 11.504], [0.081, 3.106, 12.398], [3.382, 8.415, 12.428], [0.8, 13.724, 12.44], [3.245, 2.228, 12.407], [0.627, 7.538, 12.407], [3.955, 12.873, 12.442], [1.9, 4.934, 13.158], [-0.682, 10.224, 13.113], [2.6, 15.558, 13.168], [1.398, 0.411, 13.114], [4.723, 5.706, 13.131], [2.149, 11.044, 13.173], [1.654, 2.662, 13.867], [4.97, 7.965, 13.877], [2.383, 13.31, 13.928], [5.912, 0.035, 14.055], [3.326, 5.303, 14.072], [0.717, 10.617, 14.053], [3.363, 3.846, 14.989], [0.736, 9.164, 14.978], [4.125, 14.577, 15.004], [-0.03, 1.486, 14.958], [3.316, 6.733, 15.028], [0.613, 12.049, 14.994], [3.398, 6.602, 17.471], [6.525, 8.597, 17.332], [3.51, 9.731, 17.579], [5.828, 11.883, 17.289], [2.74, 12.836, 17.754], [5.032, 14.897, 17.334], [2.007, 16.146, 17.603], [4.662, 18.038, 17.467], [1.712, 19.377, 17.343], [6.381, 5.342, 17.51], [7.533, 6.442, 20.256], [4.393, 7.985, 20.208], [7.092, 9.602, 20.227], [3.962, 11.18, 20.272], [6.684, 12.752, 20.271], [3.58, 14.417, 20.258], [6.347, 15.953, 20.262], [3.24, 17.61, 20.251], [6.069, 19.189, 20.213], [4.767, 4.82, 20.214], [8.662, 4.801, 22.81], [5.513, 6.397, 22.81], [8.286, 7.993, 22.81], [5.136, 9.59, 22.81], [7.909, 11.186, 22.81], [4.76, 12.782, 22.81], [7.533, 14.378, 22.81], [4.384, 15.974, 22.81], [7.157, 17.57, 22.81], [4.008, 19.166, 22.81], [3.424, 6.552, 25.509], [6.197, 8.148, 25.509], [3.048, 9.744, 25.509], [5.821, 11.341, 25.509], [2.672, 12.937, 25.509], [5.445, 14.533, 25.509], [2.296, 16.129, 25.509], [5.069, 17.725, 25.509], [1.92, 19.321, 25.509], [6.574, 4.956, 25.509]]}, "run_times": ["search of a film's placings with PET-MAD (112 atoms): 68 s on 16 vCPUs (Intel Xeon).", "r²SCAN+rVV10 relaxation of a slab, 5 runs (40 to 112 atoms): 52 to 432 s each on 16 vCPUs (AMD EPYC).", "r²SCAN+rVV10 levels of a slab (112 atoms): 71 s on 16 vCPUs (AMD EPYC)."]}